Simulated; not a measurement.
{"material": "CuAu(101) on Re-ended ReB₂(0001) (rhenium diboride structure)", "family": "metal films on borides", "design": {"metal": "CuAu(101)", "substrate": "ReB2(0001):Re"}, "interface": "CuAu(101) on Re-ended ReB₂(0001) (rhenium diboride structure)", "metal_structure": "L1₀", "model": "A clean film on a clean face, at 0 K. It is strained to a common cell with at least six of its atoms to a layer, and never to a smaller one or a multiple of that, even where the two lattices match, so it usually meets the face at many different sites. The work of adhesion is the work to part them, or twice the metal's surface energy if that is less. The contact angle follows from it by the Young–Dupré equation.", "method": "r²SCAN+rVV10 with PAW at 450 eV, in the DFT code. The learned potential PET-MAD searched for the face's reconstruction and the film's placing, and DFT relaxed the lowest that it found, with the ceramic's lower half held and the film's outer layers rigid. There is no dipole correction. Each material's crystal and surface energy, and an insulator's band edges, were calculated once beforehand, and aren't among this design's timed runs.", "check_against_measurements": {"summary": "The work of adhesion was compared with published wetting, mostly read at second hand (Samsonov 1973, Passerone 2006 and 2007, and others). Nearly all is of liquid drops, whose works were divided by 0.78, the median ratio of the liquids' measured tensions to the calculated surface energies. On 18 pairs, changes were 1.21 J/m² off, against 1.36 for predicting none. All 18 were calculated to wet fully, though 13 were measured at over 90°, perhaps on oxidised faces. Each value is then twice the metal's surface energy, whatever the substrate. With one disputed pair, Cu on TiB₂, the method is no better than predicting no change. The height is unchecked. Those pairs are all on TiB₂, ZrB₂ and HfB₂, so the other borides are unchecked, as are films of Sb, Bi and compounds.", "properties": {"work of adhesion": {"bar": "missed, with an error in a change of 1.21 J/m² where at most 0.45 was allowed, and 55% of signs right where 80% were needed", "least_change_taken_as_resolved": "1.3 J/m²"}}}, "warnings": ["This face's ending names its highest atoms, or an ionic crystal's highest cation, which needn't make up its whole outer plane.", "The film is perfectly ordered, and none of its elements is let gather at a face. Its contact angle is only formal."], "caution": "Some of these results are doubtful; see the notes after them.", "work_of_adhesion_J_per_m2": 2.81, "work_to_part_J_per_m2": 3.68, "work_to_part_before_sides_relax_J_per_m2": 4.02, "work_to_part_by_PET_MAD_J_per_m2": 3.53, "given_back_as_sides_relax_J_per_m2": {"film": 0.27, "ceramic": 0.07}, "contact_angle_degrees": 0, "metal_surface_energy_J_per_m2": 1.41, "ceramic_surface_energy_mean_of_both_faces_J_per_m2": 4.27, "first_layer_above_highest_ceramic_atom_angstrom": 2.22, "first_layer_to_nearest_ceramic_atom": {"Au–Re": {"least_angstrom": 2.64, "mean_angstrom": 2.73, "film_atoms": 6, "film_atoms_near_the_least": 6, "near_means_within_angstrom": 0.35}, "Au–B": {"least_angstrom": 3.69, "mean_angstrom": 3.88, "film_atoms": 6, "film_atoms_near_the_least": 5, "near_means_within_angstrom": 0.35}, "Cu–Re": {"least_angstrom": 2.55, "mean_angstrom": 2.6, "film_atoms": 6, "film_atoms_near_the_least": 6, "near_means_within_angstrom": 0.35}, "Cu–B": {"least_angstrom": 3.51, "mean_angstrom": 3.69, "film_atoms": 6, "film_atoms_near_the_least": 6, "near_means_within_angstrom": 0.35}}, "in_the_top_angstrom_of_a_cell_of_the_bare_face": "1 Re", "area_angstrom2": 80.0, "film_principal_strains": [0.0672, -0.0325], "angle_as_laid_between_film_shortest_in_plane_bond_and_face_shortest_repeat_degrees": 13.9, "k_mesh": [3, 3, 1], "crystals": ["ReB₂ is indexed in P63/mmc, with a = 2.897 Å, c = 7.457 Å, as DFT relaxed it. It started from the Crystallography Open Database's entry 2310090, which PET-MAD relaxed first.", "CuAu is indexed in P4/mmm, with a = 2.845 Å, c = 3.533 Å, as DFT relaxed it. It started from the Crystallography Open Database's entry 9004223, which PET-MAD relaxed first."], "structure_relaxed_by_PET_MAD": {"cell_angstrom": [[7.243, -2.509, 0.0], [2.897, 10.036, 0.0], [0.0, 0.0, 32.75]], "elements": ["Re", "Re", "Re", "Re", "Re", "Re", "Re", "Re", "Re", "Re", "Re", "B", "B", "B", "B", "B", "B", "B", "B", "B", "B", "B", "B", "B", "B", "B", "B", "B", "B", "B", "B", "B", "B", "Re", "Re", "Re", "Re", "Re", "Re", "Re", "Re", "Re", "Re", "Re", "B", "B", "B", "B", "B", "B", "B", "B", "B", "B", "B", "B", "B", "B", "B", "B", "B", "B", "B", "B", "B", "B", "Re", "Re", "Re", "Re", "Re", "Re", "Re", "Re", "Re", "Re", "Re", "B", "B", "B", "B", "B", "B", "B", "B", "B", "B", "B", "B", "B", "B", "B", "B", "B", "B", "B", "B", "B", "B", "Re", "Re", "Re", "Re", "Re", "Re", "Re", "Re", "Re", "Re", "Re", "B", "B", "B", "B", "B", "B", "B", "B", "B", "B", "B", "B", "B", "B", "B", "B", "B", "B", "B", "B", "B", "B", "Cu", "Cu", "Cu", "Cu", "Cu", "Cu", "Au", "Au", "Au", "Au", "Au", "Au", "Cu", "Cu", "Cu", "Cu", "Cu", "Cu", "Au", "Au", "Au", "Au", "Au", "Au", "Cu", "Cu", "Cu", "Cu", "Cu", "Cu", "Au", "Au", "Au", "Au", "Au", "Au", "Cu", "Cu", "Cu", "Cu", "Cu", "Cu", "Au", "Au", "Au", "Au", "Au", "Au"], "positions_angstrom": [[2.871, 6.715, 18.256], [5.822, 6.637, 18.258], [1.414, 4.243, 18.303], [4.292, 4.198, 18.303], [7.206, 4.193, 18.293], [7.235, -0.874, 18.306], [2.906, 1.672, 18.34], [5.776, 1.675, 18.319], [8.73, 6.664, 18.282], [4.391, 9.171, 18.281], [4.35, -0.931, 18.288], [8.676, 3.36, 16.856], [4.336, 5.856, 16.857], [7.234, 0.826, 16.897], [2.869, 3.342, 16.889], [5.77, 3.344, 16.884], [5.81, -1.689, 16.857], [1.46, 0.831, 16.883], [4.344, 0.811, 16.904], [7.259, 5.847, 16.847], [2.919, 8.368, 16.844], [5.805, 8.339, 16.845], [2.895, 6.694, 16.12], [5.795, 6.68, 16.12], [1.436, 4.18, 16.154], [4.328, 4.178, 16.15], [7.231, 4.178, 16.139], [7.25, -0.839, 16.154], [2.896, 1.668, 16.172], [5.786, 1.663, 16.165], [8.702, 6.686, 16.128], [4.359, 9.197, 16.135], [4.352, -0.846, 16.142], [8.686, 3.342, 14.623], [4.343, 5.848, 14.619], [7.24, 0.834, 14.64], [2.892, 3.341, 14.641], [5.787, 3.34, 14.636], [5.8, -1.675, 14.625], [1.454, 0.836, 14.637], [4.345, 0.833, 14.643], [7.246, 5.849, 14.615], [2.903, 8.364, 14.615], [5.8, 8.36, 14.619], [2.895, 6.688, 13.107], [5.793, 6.687, 13.106], [1.445, 4.178, 13.116], [4.342, 4.177, 13.114], [7.238, 4.177, 13.11], [7.244, -0.837, 13.115], [2.897, 1.67, 13.118], [5.792, 1.669, 13.119], [8.692, 6.689, 13.106], [4.348, 9.2, 13.108], [4.347, -0.837, 13.112], [8.688, 3.343, 12.395], [4.343, 5.851, 12.393], [7.24, 0.835, 12.402], [2.894, 3.343, 12.402], [5.791, 3.342, 12.4], [5.794, -1.672, 12.395], [1.448, 0.837, 12.4], [4.344, 0.836, 12.403], [7.242, 5.852, 12.391], [2.897, 8.363, 12.391], [5.794, 8.363, 12.393], [2.897, 6.691, 10.878], [5.794, 6.691, 10.878], [1.449, 4.182, 10.878], [4.346, 4.182, 10.878], [7.243, 4.182, 10.878], [7.243, -0.836, 10.878], [2.897, 1.673, 10.878], [5.794, 1.673, 10.878], [8.692, 6.691, 10.878], [4.346, 9.2, 10.878], [4.346, -0.836, 10.878], [8.692, 3.345, 9.368], [4.346, 5.854, 9.368], [7.243, 0.836, 9.368], [2.898, 3.345, 9.368], [5.795, 3.345, 9.368], [5.795, -1.673, 9.368], [1.449, 0.836, 9.368], [4.346, 0.836, 9.368], [7.243, 5.854, 9.368], [2.898, 8.363, 9.368], [5.795, 8.363, 9.368], [2.898, 6.69, 8.676], [5.795, 6.69, 8.676], [1.449, 4.182, 8.676], [4.346, 4.182, 8.676], [7.244, 4.182, 8.676], [7.244, -0.837, 8.676], [2.898, 1.672, 8.676], [5.795, 1.672, 8.676], [8.692, 6.69, 8.676], [4.346, 9.2, 8.676], [4.346, -0.837, 8.676], [8.693, 3.345, 7.167], [4.347, 5.854, 7.167], [7.244, 0.836, 7.167], [2.898, 3.345, 7.167], [5.795, 3.345, 7.167], [5.795, -1.673, 7.167], [1.45, 0.836, 7.167], [4.347, 0.836, 7.167], [7.244, 5.854, 7.167], [2.898, 8.363, 7.167], [5.795, 8.363, 7.167], [8.693, 5.017, 5.5], [4.347, 7.526, 5.5], [7.244, 2.508, 5.5], [2.898, 5.017, 5.5], [5.795, 5.017, 5.5], [5.795, -0.001, 5.5], [1.45, 2.508, 5.5], [4.347, 2.508, 5.5], [7.244, 7.526, 5.5], [2.898, 10.036, 5.5], [2.898, -0.001, 5.5], [7.244, 4.181, 5.547], [2.898, 6.69, 5.547], [5.796, 1.672, 5.547], [1.45, 4.181, 5.547], [4.347, 4.181, 5.547], [4.347, -0.837, 5.547], [7.244, -0.837, 5.547], [2.898, 1.672, 5.547], [5.796, 6.69, 5.547], [8.693, 6.69, 5.547], [4.347, 9.199, 5.547], [6.686, 0.442, 20.556], [2.1, 3.158, 20.563], [7.975, 5.493, 20.535], [5.56, 5.159, 20.457], [3.165, 8.306, 20.414], [3.939, 0.276, 20.525], [1.348, 0.728, 20.621], [4.639, 2.686, 20.669], [3.031, 5.611, 20.677], [7.462, 2.876, 20.713], [5.751, 7.889, 20.63], [8.612, 8.088, 20.667], [7.276, -1.594, 22.87], [2.984, 1.718, 22.713], [8.819, 3.412, 22.889], [5.929, 2.515, 22.911], [4.416, 6.752, 22.721], [7.254, 7.563, 22.856], [8.065, 0.89, 22.851], [3.741, 4.204, 22.927], [9.446, 5.94, 22.823], [6.607, 5.056, 22.834], [5.096, 9.301, 22.917], [5.141, 0.046, 22.829], [6.538, 0.687, 25.034], [2.192, 4.033, 25.034], [7.987, 5.705, 25.034], [5.089, 4.869, 25.034], [3.641, 9.051, 25.034], [3.641, -0.149, 25.034], [1.468, 1.524, 25.034], [4.365, 2.36, 25.034], [2.916, 6.542, 25.034], [7.262, 3.196, 25.034], [5.814, 7.378, 25.034], [5.814, -1.822, 25.034], [7.108, -0.958, 27.25], [2.762, 2.387, 27.25], [8.556, 4.06, 27.25], [5.659, 3.224, 27.25], [4.211, 7.406, 27.25], [7.108, 8.242, 27.25], [7.832, 1.551, 27.25], [3.486, 4.896, 27.25], [9.281, 6.569, 27.25], [6.384, 5.733, 27.25], [2.038, -0.122, 27.25], [4.935, 0.715, 27.25]]}, "structure_relaxed_by_DFT": {"cell_angstrom": [[7.243, -2.509, 0.0], [2.897, 10.036, 0.0], [0.0, 0.0, 32.75]], "elements": ["Re", "Re", "Re", "Re", "Re", "Re", "Re", "Re", "Re", "Re", "Re", "B", "B", "B", "B", "B", "B", "B", "B", "B", "B", "B", "B", "B", "B", "B", "B", "B", "B", "B", "B", "B", "B", "Re", "Re", "Re", "Re", "Re", "Re", "Re", "Re", "Re", "Re", "Re", "B", "B", "B", "B", "B", "B", "B", "B", "B", "B", "B", "B", "B", "B", "B", "B", "B", "B", "B", "B", "B", "B", "Re", "Re", "Re", "Re", "Re", "Re", "Re", "Re", "Re", "Re", "Re", "B", "B", "B", "B", "B", "B", "B", "B", "B", "B", "B", "B", "B", "B", "B", "B", "B", "B", "B", "B", "B", "B", "Re", "Re", "Re", "Re", "Re", "Re", "Re", "Re", "Re", "Re", "Re", "B", "B", "B", "B", "B", "B", "B", "B", "B", "B", "B", "B", "B", "B", "B", "B", "B", "B", "B", "B", "B", "B", "Cu", "Cu", "Cu", "Cu", "Cu", "Cu", "Au", "Au", "Au", "Au", "Au", "Au", "Cu", "Cu", "Cu", "Cu", "Cu", "Cu", "Au", "Au", "Au", "Au", "Au", "Au", "Cu", "Cu", "Cu", "Cu", "Cu", "Cu", "Au", "Au", "Au", "Au", "Au", "Au", "Cu", "Cu", "Cu", "Cu", "Cu", "Cu", "Au", "Au", "Au", "Au", "Au", "Au"], "positions_angstrom": [[2.851, 6.699, 18.24], [5.818, 6.626, 18.242], [1.385, 4.254, 18.286], [4.269, 4.198, 18.287], [7.191, 4.192, 18.278], [7.216, -0.867, 18.278], [2.903, 1.685, 18.311], [5.747, 1.678, 18.296], [8.726, 6.665, 18.259], [4.408, 9.187, 18.252], [4.343, -0.928, 18.263], [8.669, 3.378, 16.83], [4.328, 5.873, 16.839], [7.225, 0.836, 16.87], [2.852, 3.359, 16.86], [5.759, 3.358, 16.859], [5.807, -1.677, 16.829], [1.454, 0.846, 16.858], [4.339, 0.815, 16.871], [7.259, 5.862, 16.826], [2.921, 8.382, 16.829], [5.802, 8.347, 16.82], [2.889, 6.702, 16.107], [5.79, 6.68, 16.105], [1.423, 4.187, 16.137], [4.317, 4.187, 16.137], [7.218, 4.185, 16.121], [7.246, -0.83, 16.132], [2.892, 1.676, 16.146], [5.778, 1.668, 16.143], [8.7, 6.687, 16.109], [4.355, 9.203, 16.116], [4.348, -0.842, 16.12], [8.68, 3.348, 14.599], [4.337, 5.855, 14.594], [7.235, 0.836, 14.609], [2.882, 3.345, 14.614], [5.78, 3.345, 14.611], [5.796, -1.672, 14.598], [1.448, 0.842, 14.607], [4.339, 0.834, 14.611], [7.243, 5.854, 14.591], [2.9, 8.369, 14.59], [5.794, 8.36, 14.592], [2.893, 6.69, 13.099], [5.792, 6.687, 13.098], [1.442, 4.182, 13.104], [4.339, 4.18, 13.103], [7.236, 4.178, 13.1], [7.242, -0.834, 13.102], [2.895, 1.674, 13.104], [5.789, 1.672, 13.106], [8.692, 6.691, 13.096], [4.348, 9.202, 13.098], [4.345, -0.836, 13.1], [8.689, 3.345, 12.369], [4.344, 5.853, 12.368], [7.241, 0.838, 12.374], [2.895, 3.346, 12.376], [5.79, 3.344, 12.375], [5.795, -1.671, 12.368], [1.449, 0.838, 12.372], [4.345, 0.838, 12.375], [7.242, 5.853, 12.366], [2.898, 8.364, 12.365], [5.795, 8.363, 12.366], [2.897, 6.691, 10.878], [5.794, 6.691, 10.878], [1.449, 4.182, 10.878], [4.346, 4.182, 10.878], [7.243, 4.182, 10.878], [7.243, -0.836, 10.878], [2.897, 1.673, 10.878], [5.794, 1.673, 10.878], [8.692, 6.691, 10.878], [4.346, 9.2, 10.878], [4.346, -0.836, 10.878], [8.692, 3.345, 9.368], [4.346, 5.854, 9.368], [7.243, 0.836, 9.368], [2.898, 3.345, 9.368], [5.795, 3.345, 9.368], [5.795, -1.673, 9.368], [1.449, 0.836, 9.368], [4.346, 0.836, 9.368], [7.243, 5.854, 9.368], [2.898, 8.363, 9.368], [5.795, 8.363, 9.368], [2.898, 6.69, 8.676], [5.795, 6.69, 8.676], [1.449, 4.182, 8.676], [4.346, 4.182, 8.676], [7.244, 4.182, 8.676], [7.244, -0.837, 8.676], [2.898, 1.672, 8.676], [5.795, 1.672, 8.676], [8.692, 6.69, 8.676], [4.346, 9.2, 8.676], [4.346, -0.837, 8.676], [8.693, 3.345, 7.167], [4.347, 5.854, 7.167], [7.244, 0.836, 7.167], [2.898, 3.345, 7.167], [5.795, 3.345, 7.167], [5.795, -1.673, 7.167], [1.45, 0.836, 7.167], [4.347, 0.836, 7.167], [7.244, 5.854, 7.167], [2.898, 8.363, 7.167], [5.795, 8.363, 7.167], [8.693, 5.017, 5.5], [4.347, 7.526, 5.5], [7.244, 2.508, 5.5], [2.898, 5.017, 5.5], [5.795, 5.017, 5.5], [5.795, -0.001, 5.5], [1.45, 2.508, 5.5], [4.347, 2.508, 5.5], [7.244, 7.526, 5.5], [2.898, 10.036, 5.5], [2.898, -0.001, 5.5], [7.244, 4.181, 5.547], [2.898, 6.69, 5.547], [5.796, 1.672, 5.547], [1.45, 4.181, 5.547], [4.347, 4.181, 5.547], [4.347, -0.837, 5.547], [7.244, -0.837, 5.547], [2.898, 1.672, 5.547], [5.796, 6.69, 5.547], [8.693, 6.69, 5.547], [4.347, 9.199, 5.547], [6.756, 0.493, 20.484], [2.165, 3.192, 20.516], [7.933, 5.565, 20.509], [5.553, 5.211, 20.431], [3.132, 8.328, 20.334], [4.0, 0.33, 20.459], [1.382, 0.751, 20.551], [4.693, 2.733, 20.63], [3.056, 5.662, 20.663], [7.501, 2.937, 20.689], [5.747, 7.948, 20.554], [8.641, 8.127, 20.598], [7.296, -1.628, 22.776], [3.029, 1.707, 22.594], [8.846, 3.381, 22.834], [5.955, 2.469, 22.837], [4.471, 6.743, 22.628], [7.26, 7.523, 22.743], [8.085, 0.859, 22.759], [3.752, 4.189, 22.842], [9.465, 5.919, 22.736], [6.625, 5.013, 22.763], [5.118, 9.315, 22.83], [5.167, 0.011, 22.741], [6.544, 0.7, 24.916], [2.198, 4.045, 24.916], [7.993, 5.718, 24.916], [5.095, 4.882, 24.916], [3.647, 9.064, 24.916], [3.647, -0.136, 24.916], [1.474, 1.536, 24.916], [4.371, 2.373, 24.916], [2.922, 6.554, 24.916], [7.268, 3.209, 24.916], [5.82, 7.391, 24.916], [5.82, -1.809, 24.916], [7.114, -0.945, 27.132], [2.768, 2.4, 27.132], [8.563, 4.073, 27.132], [5.665, 3.236, 27.132], [4.217, 7.418, 27.132], [7.114, 8.255, 27.132], [7.838, 1.564, 27.132], [3.492, 4.909, 27.132], [9.287, 6.582, 27.132], [6.39, 5.746, 27.132], [2.044, -0.109, 27.132], [4.941, 0.727, 27.132]]}, "work_of_adhesion_is_capped": "The calculated work to part is larger than the metal's own work of cohesion, so the work of adhesion is the latter. The work to part is the interface's, and a margin of under about 0.1 J/m² doesn't settle which would break first.", "notes_on_the_results": {"warnings": ["The first layer's atoms have moved sideways against one another by 0.6 Å in rms, so that layer has turned or rearranged under the rest of the film, and the results are for that structure. In PET-MAD this placing takes 3.53 J/m² to part, against a median of 3.53 for all 16."]}, "run_times": ["search of a film's placings with PET-MAD (180 atoms): 171 s on 16 vCPUs (AMD EPYC).", "r²SCAN+rVV10 relaxation of a slab, 5 runs (48 to 180 atoms): 105 to 827 s each on 16 vCPUs (Intel Xeon)."]}